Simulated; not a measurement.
{"formula": "Ta2Pd9Au", "space_group": "P4/mmm", "property": "optical response and colour of a metal", "method": {"name": "r²SCAN", "program": "dft", "known_error": "In our tests on 21 metals, its reflectance near 633 nm missed the measured one by 4 percentage points in the median, but by 19 to 28 in copper, TiN and AuAl₂, and in an earlier test by 38 in VN."}, "notes": ["The spectrum is that of independent particles, without local fields or spin–orbit coupling. The free electrons' damping isn't calculated, but taken as 0.1 eV. The transitions between bands are smeared by 0.1 eV, and their lifetimes, which would smooth peaks and dips, are left out.", "A reflectance is a flat surface's at normal incidence, and the colour is that of its mirror reflection in daylight. They and ε are means over polarisations. The film is free-standing and has that mean ε, and the sunlight is AM1.5G. The sphere is far smaller than the wavelength, and a value for a range is a mean over photon energy. The dip is the lowest clear local minimum from 390 to 750 nm, and its place is only rough.", "The lowest plasmon is taken as the first energy at which ε₁ rises through zero with an ε₂ under 2, or under 5 if that zero is sharp. The strongest peak of energy loss can lie far higher. Over 8 eV ε₁ often grazes zero, so the plasmon can be many eV wide, and another zero could have counted. Its energy hasn't been tested against measurement."], "values": {"unscreened_plasma_energy_of_free_electrons_eV": 3.03, "least_unscreened_plasma_energy_over_polarisations_eV": 2.01, "polarisation_of_plasmon_and_onset": "across c", "lowest_plasmon_eV": 9.05, "interband_onset_eV": null, "reflectance_percent": {"450 nm": 60, "550 nm": 62, "633 nm": 64, "650 nm": 64}, "permittivity_at_633_nm": {"ε1": 6.2, "ε2": 42}, "dip_in_reflectance": {"wavelength_nm": 430, "reflectance_percent": 59}, "interband_ε2": {"0.5 eV": 21, "0.75 eV": 18, "1 eV": 37, "1.25 eV": 37, "1.5 eV": 36, "2 eV": 41, "3 eV": 23, "5 eV": 7.0}, "colour_CIELAB": {"L*": 83, "a*": 0, "b*": 2, "C*": 2}, "sunlight_absorbed_by_an_opaque_piece_percent": 40, "daylight_through_a_10_nm_film_percent": 11, "width_of_hyperbolic_range_eV": 0.0, "absorption_of_a_small_sphere_in_water_um2_per_um3": {"400 to 700 nm": 9.0, "700 to 1350 nm": 2.4}, "mean_interband_ε2_from_800_to_2500_nm": 30}, "structure": {"cell": {"a": 3.942, "c": 11.857}, "sites": [["Ta", "2g", 0, 0, 0.3262], ["Pd", "1c", 0.5, 0.5, 0], ["Pd", "2e", 0, 0.5, 0.5], ["Pd", "2h", 0.5, 0.5, 0.3388], ["Pd", "4i", 0, 0.5, 0.1763], ["Au", "1a", 0, 0, 0]], "relaxed_in": "r²SCAN", "starting_structure": "a calculated one from the Alexandria database"}, "ground_state": {"method": "r²SCAN", "program": "dft", "energy_above_hull_meV_per_atom": 1, "magnetic_order": "none"}, "notes_on_the_results": {"notes": ["The free electrons' plasma energy is 3.03 eV (3.4 across c and 2.0 along c). The plasmon is given for light polarised across c, where the crystal conducts best. That polarisation's ε₁ first rises through zero at 0.55 eV, but with an ε₂ of 24 that is too damped to count as a plasmon. The lowest zero that is sharp, or has little loss, is the plasmon at 9.05 eV.", "Up to 8 eV, the mean ε₂ of the transitions between bands has a local peak of 44 at 1.8 eV. For light polarised across c, the ε₂ of the transitions between bands is already over 1 at 0.3 eV, the lowest energy that is looked at, so no onset is given. A clear window, in which it stays under 1 just above the plasmon, is looked for only where the plasmon lies under 5 eV.", "At 633 nm, by axis, ε is −0.63 + 37i across c and 20 + 52i along c.", "The absorption of a small sphere of it in water has no strong, clear peak between 0.5 and 5 eV, but rises to 74 μm² per μm³ by 5 eV. The sphere's plasmon needs ε₁ near −3.5 and a small ε₂.", "From 0.3 eV, the lowest energy that is looked at, to 0.54 eV, ε₁ is negative for one polarisation and positive for another, and that is the widest of several such stretches. But to count as hyperbolic it has to be larger in size than ε₂ in both, and no such range is 0.05 eV wide. Within that stretch it comes nearest at 0.46 eV, where ε is −17 + 33i across c and 15 + 30i along c."]}, "run_times": {"this_property": ["r²SCAN single point with independent-particle optics (12 atoms, 324 k-points, 162-point k-mesh for the optics, 215 bands, k·p interpolation between the k-points): 2.6 min on 4 vCPUs (AMD EPYC)."]}}